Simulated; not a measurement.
{"formula": "Rb2LiInP2", "space_group": "Ibam", "property": "band gap", "method": {"name": "HSE06, without phonons or spin–orbit coupling, but for the values that name the coupling", "program": "dft", "known_error": "In our tests on 150 semiconductors to which it gave 1 to 4 eV, HSE06 missed the measured gap by 0.3 eV on average, and was up to about 1 eV too narrow in ionic ones."}, "notes": ["Coordinates of k are in the reciprocal axes of the conventional cell."], "values": {"band_gap_eV": 1.94, "gap_type": "indirect", "valence_top_at": "zone-boundary point k = (0, 1, 0)", "conduction_bottom_at": "Γ", "least_direct_gap_eV": 2.02, "least_direct_gap_at": "Γ", "band_gap_with_spin_orbit_eV": 1.94}, "structure": {"cell": {"a": 6.359, "b": 15.534, "c": 6.466}, "sites": [["Rb", "8j", 0.2317, 0.176, 0], ["Li", "4a", 0, 0, 0.25], ["In", "4b", 0.5, 0, 0.25], ["P", "8j", 0.237, 0.409, 0]], "relaxed_in": "r²SCAN+rVV10", "starting_structure": "a calculated one, made by putting other elements into a structure from the Materials Project or the Crystallography Open Database and relaxing it with the learned potential PET-OMat"}, "ground_state": {"method": "r²SCAN+rVV10", "program": "dft", "energy_above_hull_meV_per_atom": 0, "band_gap_eV": 1.63, "magnetic_order": "none"}, "notes_on_the_results": {"notes": ["Spin–orbit coupling doesn't change the gap in r²SCAN on this structure, and so is taken not to change HSE06's."]}, "run_times": {"this_property": ["HSE06 single point with band energies (12 atoms, 32 k-points, bands at 6 k-points): 18 s on 16 vCPUs (AMD EPYC).", "r²SCAN single point, 2 runs (12 atoms): 7 s (32 k-points) and 11 s (120 k-points) on 4 vCPUs (AMD EPYC).", "r²SCAN single point with band energies, 2 runs (12 atoms, 32 k-points): 9 s (bands at 23 k-points) and 14 s (bands at 47 k-points) on 4 vCPUs.", "r²SCAN+SOC single point with band energies (12 atoms, 32 k-points, with a search for the band edges over many further k-points): 18 s on 16 vCPUs (AMD EPYC).", "Together these used 12 vCPU-minutes.", "Of these, the runs added for a study of the band edges with spin–orbit coupling (methods run: r²SCAN, r²SCAN+SOC) used 7.5 vCPU-minutes.", "A calculation may also rest on runs that weren't added for it."]}}